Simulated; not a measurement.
{"formula": "ScNiSi2", "space_group": "Immm", "property": "relaxed structure and formation energy", "method": {"name": "r²SCAN", "program": "dft", "known_error": "On alloys and other crystals with few anions or none in our tests, it missed measured formation enthalpies by 0.05 eV per atom and volumes by 1.5% on average. Its competing phases and elements may have used any of our builds. Put on one zero, their energies agreed within 0.13 meV per atom in nine of ten, but about one magnetic run in fifty ended in another state."}, "notes": ["A learned potential took the relaxation's first steps, and DFT finished it. No distortion of lower symmetry was looked for, except any that an order of spins or orbitals brings, so the crystal may be unstable against one.", "The hull is built from a list of measured and predicted phases of these elements, in the same method. Most of those were relaxed by a learned potential and then loosely by DFT, which in a few left the potential's cell as it was.", "In our tests the cohesive energies of 22 transition metals missed by 0.4 eV per atom on average, and a compound carries its elements' errors in proportion.", "The states at the Fermi level are averaged over about 0.1 eV.", "A label such as Sc1 counts that element's sites, in the structure's order.", "The formation energy is relative to hcp Sc (ferromagnetic in r²SCAN, unlike the real metal; the moments lower that metal by about 40 meV per Sc atom), ferromagnetic fcc Ni and diamond Si."], "values": {"formation_energy_eV_per_atom": -0.747, "energy_above_hull_meV_per_atom": 24, "cohesive_energy_eV_per_atom": 5.25, "band_gap_eV": 0.0, "states_at_fermi_level_per_eV_per_atom": 0.36, "unenhanced_sommerfeld_coefficient_mJ_per_K2_per_mol_of_atoms": 0.84, "density_g_per_cm3": 4.51, "volume_Å3_per_atom": 14.7, "magnetic_order": "none", "dimensions_of_bonding": 3, "is_polar": false, "nearest_neighbours_Å": {"Ni–Si": 2.23, "Sc–Si": 2.73, "Sc–Ni": 2.92}, "neighbours": {"Sc1": "4 Ni at 2.95 Å, 10 Si (4 at 2.96, 2 at 3.10 and 4 at 3.11 Å) and 2 Sc at 3.59 Å", "Sc2": "8 Si (2 at 2.73, 4 at 2.75 and 2 at 2.76 Å), 6 Ni (4 at 2.92 and 2 at 3.01 Å) and 2 Sc at 3.59 Å [1 more Si at 3.25 Å]", "Ni": "5 Si at 2.23 to 2.41 Å and 5 Sc (2 at 2.92, 2 at 2.95 and 1 at 3.01 Å)", "Si1": "2 Ni at 2.26 Å, 1 Si at 2.40 Å and 4 Sc at 3.11 Å [4 more Si at 2.93 Å]", "Si2": "2 Ni at 2.27 Å, 1 Si at 2.28 Å and 6 Sc (2 at 2.73 and 4 at 2.96 Å)", "Si3": "3 Ni (2 at 2.23 and 1 at 2.41 Å), 1 Si at 2.53 Å and 4 Sc (2 at 2.75, 1 at 2.76 and 1 at 3.10 Å) [4 more Si at 2.89 to 2.93 Å]"}, "shortest_distances_of_other_pairs_Å": {"Ni–Ni": 3.63}, "lowest_mixture_of_other_formulas": [{"formula": "Sc2Ni3Si5", "space_group": "Ibam", "share_of_atoms": 0.417, "formation_energy_eV_per_atom": -0.729, "structure_is_by_analogy": true}, {"formula": "Sc3Ni2Si4", "space_group": "Pnma", "share_of_atoms": 0.375, "formation_energy_eV_per_atom": -0.863, "structure_is_from": "the Materials Project"}, {"formula": "ScNiSi3", "space_group": "Cmmm", "share_of_atoms": 0.208, "formation_energy_eV_per_atom": -0.639, "structure_is_from": "the Materials Project"}], "energy_above_that_mixture_meV_per_atom": 13}, "structure": {"cell": {"a": 3.903, "b": 8.039, "c": 14.989}, "sites": [["Sc", "4g", 0, 0.2378, 0], ["Sc", "4i", 0, 0, 0.203], ["Ni", "8l", 0, 0.251, 0.3523], ["Si", "4i", 0, 0, 0.42], ["Si", "4j", 0.5, 0, 0.0759], ["Si", "8l", 0, 0.3428, 0.1991]], "relaxed_in": "r²SCAN", "before_relaxation": {"source": "a calculated one from the Alexandria database", "space_group": "Immm", "cell": {"a": 3.931, "b": 8.092, "c": 15.047}, "sites": [["Sc", "4g", 0, 0.2379, 0], ["Sc", "4i", 0, 0, 0.2027], ["Ni", "8l", 0, 0.2517, 0.3522], ["Si", "4i", 0, 0, 0.4198], ["Si", "4j", 0.5, 0, 0.0759], ["Si", "8l", 0, 0.3443, 0.198]]}}, "notes_on_the_results": {"notes": ["The crystal lies 24 meV per atom above another structure of this formula, one built by analogy with a form of LuNiSi₂, in space group Cmcm. That structure has a formation energy of −0.771 eV per atom and 14.7 Å³ per atom, and is listed with 8 atoms in its primitive cell. On its own mesh of k-points, that structure's gap is zero in r²SCAN.", "No lower state came from starting with parallel or opposed spins."]}, "run_times": {"relaxation_and_ground_state": ["The learned potential PET-OMat, first guess at the structure, which DFT may not use (16 atoms): 12 s on 4 vCPUs (AMD EPYC).", "r²SCAN single point, 4 runs (16 atoms): from 11 s (160 k-points, light settings) to 19 s (48 k-points, spin-polarised) on 4 vCPUs, summing to 60 s.", "r²SCAN single point, 9 runs: from 7 s (16 atoms, 135 k-points, spin-polarised, light settings) to 26 s (32 atoms, 96 k-points, spin-polarised, light settings) on 16 vCPUs (AMD EPYC), summing to 2.0 min.", "r²SCAN relaxation (16 atoms, 192 k-points, 5 steps): 27 s on 16 vCPUs (Intel Xeon).", "r²SCAN single point with band energies (16 atoms, 192 k-points, bands at 193 k-points): 36 s on 16 vCPUs (Intel Xeon).", "Together these used 54 vCPU-minutes."]}}